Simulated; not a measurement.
{"formula": "Nb2O5", "space_group": "C2/c", "property": "band gap's change with temperature", "method": {"name": "the non-adiabatic theory of Allen, Heine and Cardona, with r²SCAN's electrons and harmonic phonons from displaced atoms in a supercell", "program": "VASP 6.6.1, with our DFT code for the Born charges and the electronic permittivity; UPET 0.3.1 for the learned potentials; phonopy 4.13.0 to test the phonons; and our own scripts for the force constants, the longest polar waves and Fröhlich's estimate", "known_error": "In our tests on tetrahedral group IV, III–V and II–VI semiconductors, 12 slopes near 300 K were typically 12% off measurement, mostly too gentle, and 15 zero-point shifts 40% off (most against the values in Miglio et al., arXiv:2011.12765), mostly too large in size, but other crystals may err far more: in LiH the method missed nearly all of the gap's measured fall from 0 to 300 K."}, "notes": ["Each shift, and each change of the cell, is from the static crystal, whose atoms are at rest. A band edge's shift is positive upward in energy. The edges' wave vectors are the ground state's, and a real or warm crystal may order its valleys otherwise. Excitons, spin–orbit coupling and the phonons' anharmonicity are left out.", "The phonons were calculated in one supercell, of 112 atoms and with one wave vector for its electrons, and interpolated to a mesh of 16×16×16, with a correction for longer polar waves.", "A broadening of the levels by 20 meV leaves the polar phonons' part of the slope unsure by about 20%, and usually too steep.", "Fröhlich's binding, αħω, is what the field of the polar phonons alone would give a carrier at its band edge, and is only for comparison. Its mass is the square of the mean of √m over directions and over the edge's bands, a polar phonon's energy from the edge.", "A band edge's k is in the reciprocal vectors of the cell that is given.", "The remaining notes are on the crystal's structure and ground state.", "In a wide-gap oxide of Ti, V, Nb, Ta, Mo or W, the gap in r²SCAN is typically 0 to 15% below the measured edge of absorption, by our tests."], "caution": "Some of these results are doubtful; see the notes after them.", "values": {"slope_at_300_K_meV_per_K": null, "zero_point_shift_meV": null, "shift_at_300_K_meV": null, "change_from_0_to_300_K_meV": null, "band_gap_at_300_K_in_r²SCAN_eV": null, "by_vibrations_at_a_fixed_lattice": {"slope_at_300_K_meV_per_K": -0.43, "zero_point_shift_meV": -486, "shift_at_300_K_meV": -554}, "valence_edge_at_a_fixed_lattice": {"at": "Γ", "slope_at_300_K_meV_per_K": 0.37, "zero_point_shift_meV": 296, "shift_at_300_K_meV": 360}, "conduction_edge_at_a_fixed_lattice": {"at": "a point near k = (0.75, 0, −0.37)", "slope_at_300_K_meV_per_K": -0.07, "zero_point_shift_meV": -189, "shift_at_300_K_meV": -194}, "frohlich_coupling": {"hole": 3.7, "electron": 2.3}, "frohlich_binding_meV": {"hole": 333, "electron": 203}, "frohlich_mass_m_e": {"hole": 4.2, "electron": 1.6}, "mean_electronic_permittivity": 5.6, "mean_static_permittivity": 34.4, "mean_polar_phonon_meV": 89, "mean_phonon_meV": 48, "rms_displacement_along_one_axis_pm": {"O": {"0 K": 5.6, "300 K": 8.3}, "Nb": {"0 K": 3.3, "300 K": 6.6}}}, "measured": ["Measured on Nb2O5 (amorphous): static permittivity 41.4 (ac value).", "Measured on Nb2O5 (amorphous): static permittivity 40."], "structure": {"cell": {"a": 12.795, "b": 4.893, "c": 5.578, "beta": 104.56}, "sites": [["Nb", "8f", 0.1403, 0.2423, 0.251], ["O", "4e", 0, 0.1057, 0.25], ["O", "8f", 0.1099, 0.4453, 0.9733], ["O", "8f", 0.2055, 0.07, 0.628]], "relaxed_in": "r²SCAN", "starting_structure": "a measured one from the Crystallography Open Database"}, "ground_state": {"method": "r²SCAN", "program": "our DFT code", "energy_above_hull_meV_per_atom": 0, "band_gap_eV": 3.05, "magnetic_order": "none"}, "notes_on_the_results": {"notes": ["The crystal distorts, or has imaginary modes at rest or under a slight strain, in the learned potential PET-OMAD, which relaxes the structure in place of DFT.", "The thermal expansion is left out, since in the learned potential PET-MAD, which relaxes the structure in place of DFT, the crystal's phonons, averaged over its pulls and pushes, have an imaginary mode of 50i cm⁻¹.", "It may be unstable, or turn so under a slight strain, but a potential can also invent such a mode.", "Without the expansion there are no totals, and the values at a fixed lattice aren't those of a real crystal.", "Halving that mesh moves the shifts at 0 and 300 K by 1 and 0 meV, and the slope by 0.01 meV/K.", "A few long sound waves come out imaginary or next to zero from the interpolation, and the imaginary ones are left out.", "In VASP's runs for the vibrations, the gap between the wave vectors of the ground state's edges is 3.03 eV before any shift."]}, "run_times": {"this_property": ["Our DFT code, r²SCAN single point (14 atoms, 60 k-points): 11 s on 4 vCPUs (Intel Xeon).", "Our DFT code, r²SCAN DFPT permittivity and Born charges with their ground state (14 atoms, 60 k-points, 96-point k-mesh for the field's response in a reduced basis): 71 s on 16 vCPUs (AMD EPYC).", "The learned potential PET-OMAD, relaxation, and quasi-harmonic phonons in supercells (14-atom unit cell): 3.5 min on 4 vCPUs (AMD EPYC).", "The learned potential PET-MAD, relaxation, and quasi-harmonic phonons in supercells (14-atom unit cell): 4.3 min on 4 vCPUs (AMD EPYC).", "Our DFT code, r²SCAN single point with band energies, 3 runs (14 atoms, 60 k-points): from 6 s (bands at 26 k-points) to 6 s (bands at 34 k-points) on 4 vCPUs (AMD EPYC), summing to 18 s."]}}